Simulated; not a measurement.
{"material": "amorphous Ge₃₁As₁₉Se₅₀", "nominal_atomic_percent": {"As": 19.0, "Ge": 31.0, "Se": 50.0}, "how_its_cells_were_made": "A learned potential (a NEP) cooled 6 melts of about 100 atoms (starting temperature 1200 K) at 0.7 K/ps, under 0.3 GPa, and another, PET-MAD, annealed them. VASP, in r²SCAN+rVV10 without spin, then relaxed each glass's atoms and volume at 0 K. The melts were cooled under a load, which was chosen to bring six trial glasses near their measured densities. So fast a quench leaves more disorder than a real glass has, and the composition may really crystallise or unmix.", "cells": 6, "density": {"method": "The volume that VASP's r²SCAN+rVV10 gave after the learned potential's quench.", "known_error": "It was about 4% under the measured density in 32 chalcogenide glasses and films.", "g_per_cm3": 4.53}, "thermal_conductivity": {"method": "Calculated by the harmonic theory of Allen and Feldman, in r²SCAN+rVV10 without spin, by our plane-wave PAW DFT code. That relaxed each cell's atoms again at its volume, to 0.003 eV/Å, and found its force constants by perturbation theory, at 300 eV and Γ. They were interpolated to 4×4×4 wavevectors, with the long-ranged forces of the Born charges. A mode's diffusivity sums its couplings to the others by the heat flux, and we gave that sum's delta function a Gaussian's standard deviation of 0.4 to 0.44 meV, which is four spacings of the lower half of the modes. The modes have Bose–Einstein statistics, and the structure is frozen at every temperature. Anharmonicity, the long free paths of sound waves, any electrons' heat and a film's interfaces are left out.", "known_error": "It usually reads low, and it failed its check on changes. For about 35 chalcogenide glasses and films at room temperature, it gave a median of about 0.75 of the measured value, and 0.6 to 1.15 for eight in ten. Most bulk selenides read about 0.7, as did Ge₂Sb₂Te₅, the best-measured film, while one laboratory's films and two Te-rich glasses mostly read high. It followed the changes among bulk Ge–Ga–Se glasses, but among like tellurides it did worse than assuming none. Other temperatures are unchecked, and many such glasses soften or crystallise below 600 K.", "numerical_tests": "In tests on about ten chalcogenide cells, another k-point moved the value at 300 K by up to 4%, and the recommended 500 eV by about 1% at most. Leaving out the Born charges' forces lowered it by 2 to 6%. VASP's force constants, with our own sum, gave 7% more in one cell. Twice the atoms moved GeSe₂'s by −1 ± 3%.", "at_300_k_w_per_m_k": 0.172, "its_standard_error_over_the_cells": 0.004, "by_cell_at_300_k_w_per_m_k": {"1": 0.165, "2": 0.156, "3": 0.183, "4": 0.185, "5": 0.174, "6": 0.171}, "thermal_diffusivity_at_300_k_mm2_per_s": 0.123, "by_temperature_w_per_m_k": {"100 K": 0.153, "150 K": 0.164, "200 K": 0.168, "250 K": 0.171, "300 K": 0.172, "400 K": 0.174, "500 K": 0.174, "600 K": 0.175}}, "minimum_thermal_conductivity": {"method": "Cahill and Pohl's formula, for comparison, with the speeds of sound from Voigt's averages of VASP's r²SCAN+rVV10 elastic constants. For those a learned potential proposed how the ions follow a strain.", "known_error": "It reads high. For about 35 chalcogenides, the value at 300 K was a median 1.3 times the measured one, and 1.1 to 2.1 for eight in ten. Such cells' Young's moduli average about 14% under the measured ones, so the speeds are probably a little low.", "longitudinal_and_transverse_speeds_km_per_s": [2.6, 1.43], "at_300_k_w_per_m_k": 0.32, "at_high_temperature_w_per_m_k": 0.33}, "thermodynamics": {"method": "Our harmonic sums over the same r²SCAN+rVV10 modes of our DFT code, at constant volume.", "known_error": "They weren't checked against measurements. They leave out anharmonicity, expansion, the glass transition and the configurational entropy.", "heat_capacity_j_per_g_k": {"100 K": 0.222, "150 K": 0.268, "200 K": 0.29, "250 K": 0.302, "300 K": 0.31, "400 K": 0.317, "500 K": 0.321, "600 K": 0.323}, "vibrational_entropy_at_300_k_j_per_k_and_mole_of_atoms": 39.4, "zero_point_energy_mev_per_atom": 27.9}, "vibrations": {"method": "Our sums over the same harmonic r²SCAN+rVV10 modes and Allen–Feldman diffusivities of our DFT code, with the cells pooled. A participation ratio is 1 where all atoms share a mode's energy equally.", "known_error": "They weren't checked against measurements. In four cells of various glasses, VASP's wavenumbers agreed within about 5 cm⁻¹ (root mean square). So small a cell describes the lowest band poorly, and overstates a localised mode's participation ratio.", "columns": ["per cent of the modes", "their mean diffusivity in mm²/s", "per cent of the conductivity at 300 K", "their mean participation ratio at Γ", "per cent of the infrared intensity at Γ, by the Born charges of every cell"], "by_wavenumber_per_cm": {"0 to 20": [1.6, 0.616, 8.3, 0.35, 0.1], "20 to 40": [6.8, 0.339, 19.8, 0.47, 0.8], "40 to 60": [9.6, 0.243, 20.0, 0.46, 1.6], "60 to 80": [10.5, 0.189, 16.9, 0.46, 2.7], "80 to 100": [10.5, 0.146, 13.0, 0.46, 4.1], "100 to 120": [8.4, 0.11, 7.8, 0.44, 3.5], "120 to 140": [5.7, 0.072, 3.4, 0.32, 3.0], "140 to 160": [3.0, 0.035, 0.9, 0.17, 3.9], "160 to 180": [3.9, 0.024, 0.7, 0.12, 5.7], "180 to 200": [5.5, 0.033, 1.5, 0.17, 9.5], "200 to 220": [5.8, 0.029, 1.4, 0.16, 12.2], "220 to 240": [6.6, 0.03, 1.5, 0.18, 13.3], "240 to 260": [7.6, 0.034, 2.0, 0.18, 16.1], "260 to 280": [7.0, 0.034, 1.8, 0.18, 12.0], "280 to 300": [5.2, 0.023, 0.9, 0.12, 7.3], "300 to 320": [2.5, 0.014, 0.3, 0.07, 4.3]}}, "dielectric_response": {"method": "Perturbation theory in r²SCAN+rVV10 by our DFT code, on one shifted k-point, with the ions' part from the harmonic modes at Γ. One soft mode can dominate that part in a cell, so these are medians over every cell.", "known_error": "These weren't checked against measurements, and defect levels in a quenched cell's gap can inflate them. In 99 chalcogenide cells the electronic constant was a median 6% above that of a method in VASP, and the static one 9%. In every cell, the program warned that the k-points may be too few for this response.", "electronic_dielectric_constant": 9.22, "static_dielectric_constant": 13.7, "mean_born_charges_e": {"As": 0.45, "Ge": 2.19, "Se": -1.54}}, "run_times": ["r²SCAN+rVV10 relaxation, perturbation theory with a field and Allen–Feldman sums in our DFT code, 6 runs (96 to 104 atoms): 867 to 1,371 s each on 16 vCPUs (AMD EPYC)."]}